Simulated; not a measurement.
{"formula": "U3Cu4Ge4", "space_group": "Immm", "property": "orbital make-up of the electronic states", "method": {"name": "r²SCAN, with Löwdin's projections of the states", "program": "our DFT code", "known_error": "In our tests on 61 crystals, our DFT code and VASP agreed within 0.05 eV on a centre and 1 point on a share nine times in ten, but another choice of orbitals often changes a share by 10 to 60% of itself, and typically moves a centre by 0.1 eV, or by 0.3 for an early metal's d and 0.7 for a metal's p."}, "notes": ["Our DFT code projects the states on free atoms' orbitals, made orthogonal by Löwdin's method, and our own script averages over energy, so counts and shares are approximate.", "A shell's centre is the mean energy of the middle 80% of its filled states, over all its element's atoms, and its marks are the means around their 10% and 90% points. Its count includes its share of the bonds, so a formally empty shell has one too.", "Energies are from the Fermi level, and states are counted down to −12 eV, or −17 for U 6d, Ge 4s and Ge 4p. A shell may have gaps between its marks, so its centre is a mean and needn't be a level. Weight in a distant band can pull a mark far out, and the centre too.", "In reality the 5f states of U are much changed by spin–orbit coupling and by correlation, which are left out, so their figures are only a rough guide.", "Densities of states are of both spins, and are converged to about 5%, except beside narrow peaks and in dips. Those at the Fermi level are averaged over about 0.1 eV, so beside a steep edge they take in its tail.", "The rest of the states lies in shells that aren't named, such as most elements' outer s, or in no orbital, as between the atoms. Most metals' empty p shells aren't projected on, so their neighbours' counts and shares take in part of that weight.", "The d shell of U is wide enough to take in part of the neighbours' states, so its weight in the filled states and at the Fermi level can be too high.", "The remaining notes are on the crystal's structure and ground state.", "A partly filled 5f shell has several states in r²SCAN, and a calculation can end in one that is up to 0.1 eV per atom above the lowest, with another gap and another ranking of the magnetic orders. In our tests, r²SCAN's volumes for metals with moments on uranium ran from 4% too small to 7% too large.", "DFT can miss strong correlation in the 5f bands of uranium, so the real states at the Fermi level may be quite different.", "r²SCAN can give a metal moments that are too large, or that the real one lacks, and can choose the wrong order."], "caution": "The crystal's structure or ground state is in some doubt; see the notes after the results.", "structure": {"cell": {"a": 4.366, "b": 6.525, "c": 13.967}, "sites": [["U", "2a", 0, 0, 0], ["U", "4j", 0.5, 0, 0.3708], ["Cu", "8l", 0, 0.3113, 0.3313], ["Ge", "4h", 0, 0.1935, 0.5], ["Ge", "4i", 0, 0, 0.2149]], "relaxed_in": "r²SCAN", "starting_structure": "a calculated one from the Materials Project"}, "values": {"filled_shells": {"U 6d": {"electrons_per_atom": 2.8, "centre_eV": -3.1, "lower_mark_eV": -8.5, "upper_mark_eV": -0.7}, "U 5f": {"electrons_per_atom": 3.0, "centre_eV": -0.58, "lower_mark_eV": -2.1, "upper_mark_eV": -0.1}, "Cu 3d": {"electrons_per_atom": 9.7, "centre_eV": -3.42, "lower_mark_eV": -4.3, "upper_mark_eV": -2.3}, "Ge 4s": {"electrons_per_atom": 1.3, "centre_eV": -8.88, "lower_mark_eV": -10.2, "upper_mark_eV": -4.3}, "Ge 4p": {"electrons_per_atom": 3.0, "centre_eV": -2.96, "lower_mark_eV": -5.5, "upper_mark_eV": -1.0}}, "states_at_the_fermi_level_per_eV_per_atom": 0.45, "mean_states_per_eV_per_atom_in_ranges_from_the_fermi_level": {"−1.5 to 0 eV": 0.93, "−0.3 to 0 eV": 0.91, "0 to 0.3 eV": 0.32, "0 to 1.5 eV": 0.85}, "shares_at_the_fermi_level_percent": {"U 5f": 72, "U 6d": 12, "Ge 4p": 9, "Cu 3d": 5, "the rest": 3}, "states_at_the_fermi_level_per_eV_per_atom_of_its_element": {"U 6d": 0.2, "U 5f": 1.18, "Cu 3d": 0.056, "Ge 4s": 0.006, "Ge 4p": 0.11}}, "ground_state": {"method": "r²SCAN", "program": "our DFT code", "energy_above_hull_meV_per_atom": 0, "magnetic_order": "antiferromagnetic"}, "notes_on_the_results": {"notes": ["Within 1.5 eV of the Fermi level the density of states, per eV and atom and averaged over about 0.1 eV, is highest (1.73) at −0.55 eV. It stays above half of that from −0.72 to −0.12 eV. Within 1.5 eV of the Fermi level it is lowest (0.31) at +0.15 eV.", "The remaining notes are on the crystal's structure and ground state.", "The ground state's moments on uranium are the spins alone, without the orbital moments that spin–orbit coupling brings. The real moments on uranium, and their order, may be quite different, and in many such metals they vanish.", "In its magnetic order, a distortion strains the crystal by up to 0.3%, which is averaged out in the structure that is given."]}, "run_times": {"this_property": ["Our DFT code, r²SCAN single point with density of states (22 atoms, 180 k-points, 968-point k-mesh for the density of states, spin-polarised): 5.0 min on 16 vCPUs (AMD EPYC)."]}}